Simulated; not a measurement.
{"formula": "TlCdI3", "space_group": "Pnma", "property": "orbital make-up of the electronic states", "method": {"name": "r²SCAN+rVV10, with Löwdin's projections of the states", "program": "our DFT code", "known_error": "In our tests on 61 crystals, our DFT code and VASP agreed within 0.05 eV on a centre and 1 point on a share nine times in ten, but another choice of orbitals often changes a share by 10 to 60% of itself, and typically moves a centre by 0.1 eV, or by 0.3 for an early metal's d and 0.7 for a metal's p."}, "notes": ["Our DFT code projects the states on free atoms' orbitals, made orthogonal by Löwdin's method, and our own script averages over energy, so counts and shares are approximate.", "A shell's centre is the mean energy of the middle 80% of its filled states, over all its element's atoms, and its marks are the means around their 10% and 90% points. Its count includes its share of the bonds, so a formally empty shell has one too.", "In our tests against measurement (in arXiv:1505.05245 and arXiv:2007.11150), r²SCAN put the d states of Zn and Cd 1.6 to 3.2 eV too high.", "Energies are from the valence-band top, and states are counted down to −17 eV. A shell may have gaps between its marks, so its centre is a mean and needn't be a level. Weight in a distant band can pull a mark far out, and the centre too.", "The shares of the highest filled and the lowest empty state are means over any states that are degenerate with them. Those within 0.3 eV can differ, since a flatter band nearby can outweigh that state.", "These states are calculated without spin–orbit coupling, which would split I 5p and Tl 6p.", "The remaining notes are on the crystal's structure and ground state.", "Without spin–orbit coupling, the gap in r²SCAN+rVV10 of a halide of Tl or Pb is typically about 10% too narrow.", "With spin–orbit coupling a gap in r²SCAN+rVV10 is usually too narrow, so it needn't be nearer the real one than the gap without."], "caution": "Some of these results are doubtful; see the notes after them.", "structure": {"cell": {"a": 10.08, "b": 4.394, "c": 16.24}, "sites": [["Tl", "4c", 0.0596, 0.25, 0.176], ["Cd", "4c", 0.333, 0.25, 0.9444], ["I", "4c", 0.2087, 0.25, 0.7846], ["I", "4c", 0.3377, 0.25, 0.5106], ["I", "4c", 0.477, 0.25, 0.1078]], "relaxed_in": "r²SCAN+rVV10", "starting_structure": "a calculated one from the Materials Project"}, "values": {"filled_shells": {"Tl 6s": {"electrons_per_atom": 2.0, "centre_eV": -4.08, "lower_mark_eV": -5.0, "upper_mark_eV": -0.8}, "Tl 6p": {"electrons_per_atom": 0.9, "centre_eV": null, "lower_mark_eV": null, "upper_mark_eV": -1.0}, "Cd 4d": {"electrons_per_atom": 10.0, "centre_eV": -7.97, "lower_mark_eV": -8.1, "upper_mark_eV": -7.9}, "I 5p": {"electrons_per_atom": 5.4, "centre_eV": -1.59, "lower_mark_eV": -3.7, "upper_mark_eV": -0.4}}, "shares_within_0.3_eV_of_the_valence_band_top_percent": {"I 5p": 90, "Tl 6s": 7, "Cd 4d": 1, "Tl 6p": 1, "the rest": 1}, "shares_within_0.3_eV_of_the_conduction_band_bottom_percent": {"I 5p": 24, "Tl 6p": 21, "the rest": 55}, "shares_of_the_highest_filled_state_percent": {"I 5p": 79, "Tl 6s": 20, "Tl 6p": 1, "the rest": 1}, "shares_of_the_lowest_empty_state_percent": {"I 5p": 23, "Tl 6p": 21, "the rest": 56}}, "ground_state": {"method": "r²SCAN+rVV10", "program": "our DFT code", "energy_above_hull_meV_per_atom": 2, "magnetic_order": "none"}, "notes_on_the_results": {"notes": ["Part of Tl 6p lies far down, among the s bands, which pull its lower mark down to −12.0 eV, and can pull its centre too, which comes out at −3.75 eV, so neither is given as a value.", "The rest of the states lies in shells that aren't named, such as most elements' outer s, or in no orbital, as between the atoms. At the conduction-band bottom it is so large that the named shells are a poor description. Most metals' empty p shells aren't projected on, so their neighbours' counts and shares take in part of that weight.", "The remaining notes are on the crystal's structure and ground state.", "Learned potentials relaxed some other structures of this formula and put them higher, and DFT didn't calculate them, so one may still be lower.", "The ground state's band edges weren't searched for again with spin–orbit coupling, so its gap with that may be too wide."]}, "run_times": {"this_property": ["Our DFT code, r²SCAN+rVV10 single point with density of states (20 atoms, 54 k-points, 312-point k-mesh for the density of states): 81 s on 16 vCPUs (AMD EPYC)."]}}